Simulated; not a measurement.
{"formula": "CsRb3Ag2Sb2", "space_group": "Pm", "property": "effective masses", "method": {"name": "r²SCAN+rVV10 without spin–orbit coupling or phonons, as the bare bands' conductivity masses, averaged over each edge's carriers at 300 K", "program": "The DFT code and BoltzTraP2 26.3.1", "known_error": "We have no test on bands as narrow as its holes', whose masses depend strongly on the functional, and whose real carriers often hop as small polarons, while in our tests the electrons' masses of 12 semiconductors were 8% off HSE06's."}, "notes": ["A carrier's mass is the harmonic mean over directions.", "The distance to the next band is the least at one k-point, among the states within 0.1 eV of the edge.", "Spin–orbit coupling on its heavy atoms can change the masses markedly.", "Coordinates of k are in the reciprocal axes of the conventional cell.", "The remaining notes are on the crystal's structure and ground state.", "The gap in r²SCAN+rVV10 is typically 20 to 30% too narrow, by our tests."], "structure": {"cell": {"a": 6.72, "b": 6.499, "c": 7.206, "beta": 105.5}, "sites": [["Cs", "1a", 0, 0, 0], ["Rb", "1a", 0.3521, 0, 0.6722], ["Rb", "1b", 0.0716, 0.5, 0.3492], ["Rb", "1b", 0.7258, 0.5, 0.6805], ["Ag", "2c", 0.5415, 0.2506, 0.1774], ["Sb", "1a", 0.7826, 0, 0.441], ["Sb", "1b", 0.296, 0.5, 0.9161]], "relaxed_in": "r²SCAN+rVV10", "starting_structure": "a calculated one from the Open Quantum Materials Database"}, "values": {"electron_mass_mₑ": 0.42, "electron_masses_by_direction_mₑ": {"along b": 0.26, "at 16° from a": 0.53, "at 16° from the normal to the ab plane": 0.68}, "electron_density_of_states_mass_mₑ": 0.43, "effective_density_of_conduction_states_at_300_K_per_cm3": 7e+18, "conduction_bottom_at": "Γ", "distance_to_the_next_conduction_band_eV": 0.31, "hole_mass_mₑ": 3.7, "hole_masses_by_direction_mₑ": {"at 8° from [101]": 2.7, "along b": 3.5, "at 3° from [10−1]": 6.0}, "hole_density_of_states_mass_mₑ": 7.1, "effective_density_of_valence_states_at_300_K_per_cm3": 4.7e+20, "valence_top_at": "near k = (0, 0.16, 0)", "distance_to_the_next_valence_band_eV": 0.08}, "ground_state": {"method": "r²SCAN+rVV10", "program": "dft", "energy_above_hull_meV_per_atom": 5, "magnetic_order": "none"}, "notes_on_the_results": {"notes": ["The valence band comes within 0.02 eV of its top at Γ too."]}, "run_times": {"this_property": ["r²SCAN+rVV10 single point with band energies, 6 runs (8 atoms, 30 k-points): from 10 s (bands at 60 k-points) to 36 s (bands at 288 k-points) on 16 vCPUs, summing to 1.8 min.", "r²SCAN+rVV10 single point with band energies (8 atoms, 30 k-points, bands at 1 k-point): 11 s on 4 vCPUs (Intel Xeon).", "BoltzTraP2, band interpolation and Boltzmann transport (8 atoms, 6 bands, 767 irreducible k-points): 24 s on 4 vCPUs (Intel Xeon).", "Together these used 31 vCPU-minutes."]}}